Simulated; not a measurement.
{"material": "amorphous Zr₀.₆Ba₀.₄O₁.₁₆N₀.₂₉ on GaN", "family": "amorphous insulators on GaN and silicon carbide", "design": {"channel": "GaN", "host": "Zr", "guest": "Ba", "share": 0.4, "nitrogen": 0.2}, "what": "one cell of amorphous Zr₀.₆Ba₀.₄O₁.₁₆N₀.₂₉", "formula": "Ba16Zr24N12O46", "method": "Quenched from the melt with the learned potential PET-MAD, which also gave the vibrations, and relaxed with its cell in r²SCAN (our DFT code). The gap with vibrations is from one snapshot, so its difference from the gap at rest is noisy. A gap is at Γ. It passes over one filled level for every 20 anions, and up to as many empty ones that are spread over fewer than ten atoms. The optical permittivity is from r²SCAN in VASP.", "check_against_measurements": {"summary": "Barriers for holes were compared with 18 photoemission values from three groups, mostly of simple oxides on GaN. A change of insulator within one group's values was 0.63 eV off, against 1.03 eV for predicting no change, but among the metal oxides alone it was hardly better than predicting no change. Barriers for electrons failed the same check (1.6 eV off, no better than no change), and oxynitrides, the interface's own dipole and the other properties are unchecked.", "properties": {"barrier for holes": {"bar": "missed, with an error in a change of 0.63 eV, where 0.5 was allowed and predicting no change gives 1.03", "least_change_taken_as_resolved": "0.65 eV"}}, "failed": {"barrier for electrons": "an error in a change of 1.63 eV, against a bar of 0.50 and 1.60 for predicting no change"}}, "known_limit": "Against 12 measured cases on GaN and SiC, ten of this method's conduction edges were within about 0.8 eV, as often high as low. MgO's was about 3 eV too low, and that of an oxide of Al and Ti 1.5 eV too high. So a change in the barrier for electrons between insulators was no better than predicting none.", "caveats": ["By our own rule, a cell is partly crystallised if its cations' strongest Bragg peak is over half a perfect crystal's. Glassy ones have 0.15 to 0.4 of it, and some lie between.", "The hybrid's gaps of these glasses can miss those of real films by about 2 eV either way. Silica's is 9.9 eV against a measured 8.9 (Afanas'ev and Stesmans, 2000), and MgO's barriers on GaN are 2.3 eV for holes and 0.1 for electrons, against a measured 1.2 and 2.8 (Supardan and colleagues, 2019)."], "quench_ps": 13.8, "partly_crystallised": false, "density_g_cm3": 4.724, "optical_permittivity_zz": 3.888, "gap_ev": {"r2scan": 2.675, "hse06": 3.406, "dielectric_dependent_pbe0": 4.192, "dielectric_dependent_pbe0_with_vibrations": 3.962}, "cations": {"Ba": {"anions_around": 5.688, "median_bond_angstrom": 2.748}, "Zr": {"anions_around": 5.25, "median_bond_angstrom": 2.097}}, "largest_force_left_ev_angstrom": 0.044, "structure_from_learned_potential": {"lattice_angstrom": [[12.32, 0.0, 0.0], [0.0, 12.32, 0.0], [0.0, 0.0, 12.32]], "sites_fractional": [["Ba", 0.8741, 0.3463, 0.0047], ["Ba", 0.3882, 0.6764, 0.285], ["Ba", 0.8959, 0.8069, 0.0037], ["Zr", 0.5947, 0.6919, 0.5314], ["Zr", 0.6366, 0.6226, 0.056], ["O", 0.2775, 0.7954, 0.6974], ["N", 0.593, 0.9174, 0.7592], ["Ba", 0.1434, 0.8995, 0.5425], ["O", 0.5921, 0.6445, 0.7011], ["O", 0.072, 0.541, 0.749], ["N", 0.4511, 0.3089, 0.0035], ["N", 0.5562, 0.167, 0.8239], ["O", 0.0613, 0.7098, 0.8892], ["Ba", 0.2342, 0.0648, 0.2949], ["O", 0.2689, 0.1549, 0.9197], ["O", 0.7627, 0.1388, 0.3525], ["O", 0.6505, 0.204, 0.0676], ["O", 0.9417, 0.5352, 0.9682], ["Zr", 0.1694, 0.6778, 0.7715], ["N", 0.8488, 0.7532, 0.7905], ["Zr", 0.5857, 0.0709, 0.6748], ["O", 0.7606, 0.2664, 0.8577], ["Ba", 0.6969, 0.0357, 0.9268], ["O", 0.319, 0.1328, 0.1287], ["Zr", 0.4237, 0.8833, 0.7344], ["O", 0.9018, 0.631, 0.5332], ["Zr", 0.8166, 0.4915, 0.5578], ["Zr", 0.9363, 0.5926, 0.8224], ["O", 0.244, 0.7257, 0.4502], ["O", 0.8786, 0.1771, 0.1553], ["O", 0.3354, 0.0016, 0.4742], ["O", 0.4566, 0.6056, 0.4911], ["N", 0.4556, 0.3053, 0.2358], ["Zr", 0.3396, 0.6929, 0.5703], ["N", 0.9204, 0.0113, 0.9433], ["Zr", 0.477, 0.1782, 0.122], ["Zr", 0.4739, 0.9151, 0.4473], ["Zr", 0.39, 0.1708, 0.8129], ["O", 0.5615, 0.0878, 0.2416], ["O", 0.4644, 0.5622, 0.002], ["Zr", 0.3024, 0.352, 0.311], ["O", 0.5785, 0.0221, 0.5066], ["O", 0.4363, 0.8965, 0.286], ["O", 0.532, 0.7583, 0.0965], ["Ba", 0.2653, 0.9602, 0.0144], ["Ba", 0.4335, 0.4135, 0.5745], ["Zr", 0.3953, 0.7127, 0.9889], ["Zr", 0.2155, 0.2532, 0.0507], ["O", 0.0702, 0.7361, 0.647], ["N", 0.7198, 0.9542, 0.1555], ["Ba", 0.1414, 0.5806, 0.0508], ["O", 0.7437, 0.1115, 0.6919], ["O", 0.2197, 0.4008, 0.9992], ["O", 0.4928, 0.0091, 0.0509], ["O", 0.7711, 0.668, 0.1215], ["O", 0.6776, 0.5448, 0.4966], ["Zr", 0.7301, 0.1111, 0.1945], ["Zr", 0.9061, 0.771, 0.6286], ["Zr", 0.4621, 0.4368, 0.1274], ["N", 0.3941, 0.0449, 0.7009], ["O", 0.1517, 0.1156, 0.5687], ["O", 0.652, 0.6825, 0.9005], ["O", 0.3287, 0.4864, 0.2029], ["O", 0.2901, 0.7421, 0.1001], ["Ba", 0.7653, 0.5867, 0.3053], ["Zr", 0.6831, 0.7754, 0.7596], ["Zr", 0.304, 0.1413, 0.5699], ["Zr", 0.987, 0.0864, 0.0674], ["O", 0.2779, 0.6361, 0.8948], ["N", 0.8089, 0.5009, 0.7362], ["O", 0.8097, 0.3216, 0.5795], ["O", 0.3956, 0.8423, 0.8904], ["N", 0.4655, 0.8097, 0.5797], ["O", 0.3443, 0.2343, 0.4394], ["O", 0.2788, 0.573, 0.6638], ["O", 0.7289, 0.7785, 0.5959], ["O", 0.6704, 0.4662, 0.9716], ["Ba", 0.3438, 0.4502, 0.8452], ["Ba", 0.1042, 0.5493, 0.5201], ["Ba", 0.9231, 0.2528, 0.4022], ["Zr", 0.7058, 0.2817, 0.7004], ["N", 0.9324, 0.9193, 0.5718], ["O", 0.8907, 0.4467, 0.4128], ["O", 0.185, 0.2771, 0.2264], ["O", 0.5771, 0.2307, 0.6056], ["N", 0.5795, 0.3933, 0.7718], ["O", 0.2638, 0.4493, 0.4296], ["Ba", 0.5726, 0.2191, 0.402], ["Ba", 0.767, 0.9408, 0.4425], ["O", 0.602, 0.79, 0.3999], ["Ba", 0.9463, 0.0671, 0.733], ["Zr", 0.6631, 0.5283, 0.8088], ["Zr", 0.6003, 0.303, 0.9224], ["Zr", 0.5551, 0.9191, 0.1647], ["O", 0.0988, 0.9989, 0.144], ["O", 0.0621, 0.221, 0.0116], ["O", 0.3327, 0.2637, 0.6928], ["O", 0.5856, 0.5307, 0.1908]]}, "structure_after_r2scan": {"lattice_angstrom": [[12.248, 0.143, -0.485], [0.143, 12.262, 0.172], [-0.485, 0.172, 12.408]], "sites_fractional": [["Ba", 0.8891, 0.353, 0.0028], ["Ba", 0.3711, 0.6797, 0.2888], ["Ba", 0.9061, 0.7845, 0.0172], ["Zr", 0.5906, 0.6912, 0.5294], ["Zr", 0.6515, 0.6197, 0.0607], ["O", 0.2768, 0.7976, 0.6904], ["N", 0.5945, 0.9137, 0.7602], ["Ba", 0.1349, 0.9088, 0.5337], ["O", 0.5957, 0.6466, 0.7038], ["O", 0.074, 0.5438, 0.7474], ["N", 0.4588, 0.3152, 0.0093], ["N", 0.554, 0.1682, 0.828], ["O", 0.0763, 0.7148, 0.8782], ["Ba", 0.2152, 0.0868, 0.2876], ["O", 0.2747, 0.1522, 0.9103], ["O", 0.7757, 0.1421, 0.3625], ["O", 0.6467, 0.1927, 0.0736], ["O", 0.952, 0.551, 0.9709], ["Zr", 0.1743, 0.6781, 0.7621], ["N", 0.8634, 0.7657, 0.781], ["Zr", 0.5814, 0.0655, 0.6699], ["O", 0.7601, 0.2655, 0.8669], ["Ba", 0.6738, 0.0121, 0.9477], ["O", 0.3179, 0.1379, 0.1274], ["Zr", 0.4228, 0.8825, 0.7314], ["O", 0.8873, 0.6357, 0.5173], ["Zr", 0.8155, 0.4892, 0.5758], ["Zr", 0.9466, 0.6025, 0.8216], ["O", 0.2366, 0.7406, 0.4407], ["O", 0.8795, 0.1663, 0.1507], ["O", 0.3251, 0.0131, 0.4633], ["O", 0.4481, 0.6088, 0.4917], ["N", 0.4608, 0.3102, 0.2387], ["Zr", 0.3333, 0.6973, 0.5646], ["N", 0.8974, 0.9878, 0.9603], ["Zr", 0.4772, 0.1791, 0.1295], ["Zr", 0.4606, 0.9208, 0.443], ["Zr", 0.3862, 0.166, 0.802], ["O", 0.5677, 0.0901, 0.254], ["O", 0.4835, 0.5662, 0.9998], ["Zr", 0.3039, 0.3664, 0.292], ["O", 0.5728, 0.0219, 0.5068], ["O", 0.4224, 0.9044, 0.2803], ["O", 0.5474, 0.7602, 0.0978], ["Ba", 0.2735, 0.9592, 0.025], ["Ba", 0.4255, 0.4154, 0.5683], ["Zr", 0.4054, 0.7158, 0.9868], ["Zr", 0.2107, 0.2503, 0.0305], ["O", 0.0706, 0.7354, 0.6316], ["N", 0.7216, 0.9488, 0.187], ["Ba", 0.1611, 0.5764, 0.0432], ["O", 0.7361, 0.1109, 0.6942], ["O", 0.2077, 0.3953, 0.9687], ["O", 0.4917, 0.007, 0.0638], ["O", 0.7886, 0.6589, 0.1374], ["O", 0.6754, 0.5474, 0.4959], ["Zr", 0.7369, 0.1096, 0.2062], ["Zr", 0.9046, 0.7712, 0.6164], ["Zr", 0.4771, 0.4384, 0.128], ["N", 0.3893, 0.0443, 0.6908], ["O", 0.1419, 0.1358, 0.527], ["O", 0.6806, 0.6833, 0.906], ["O", 0.338, 0.4971, 0.1814], ["O", 0.2997, 0.7443, 0.0899], ["Ba", 0.7805, 0.5786, 0.3201], ["Zr", 0.6933, 0.7749, 0.7573], ["Zr", 0.2974, 0.1533, 0.5528], ["Zr", 0.9799, 0.0733, 0.0685], ["O", 0.2917, 0.6361, 0.8878], ["N", 0.8142, 0.509, 0.7451], ["O", 0.7655, 0.3277, 0.5861], ["O", 0.3994, 0.8492, 0.8886], ["N", 0.4591, 0.8132, 0.5752], ["O", 0.3378, 0.252, 0.4308], ["O", 0.2778, 0.5733, 0.6567], ["O", 0.7225, 0.781, 0.5941], ["O", 0.6856, 0.4626, 0.9771], ["Ba", 0.3481, 0.4481, 0.8393], ["Ba", 0.0957, 0.5451, 0.5141], ["Ba", 0.925, 0.219, 0.4896], ["Zr", 0.6847, 0.2788, 0.7126], ["N", 0.9256, 0.9225, 0.5645], ["O", 0.9246, 0.4234, 0.4787], ["O", 0.1875, 0.2978, 0.1956], ["O", 0.5516, 0.227, 0.609], ["N", 0.5769, 0.3983, 0.776], ["O", 0.2626, 0.4741, 0.3953], ["Ba", 0.5873, 0.2275, 0.4098], ["Ba", 0.7527, 0.9356, 0.4318], ["O", 0.5849, 0.791, 0.3959], ["Ba", 0.9197, 0.0234, 0.7623], ["Zr", 0.6693, 0.5277, 0.8162], ["Zr", 0.6032, 0.2969, 0.9317], ["Zr", 0.5569, 0.9146, 0.1834], ["O", 0.0996, 0.9841, 0.1462], ["O", 0.0586, 0.1977, 0.9969], ["O", 0.3208, 0.2652, 0.6813], ["O", 0.6111, 0.5203, 0.191]]}, "run_times": ["r²SCAN and HSE06 on the channel's crystal in our DFT code (4 atoms): 11 s on 16 vCPUs (Intel Xeon).", "melt, quench and vibrations of the glass with PET-MAD, 6 runs (98 atoms): 1,295 to 1,901 s each on 4 vCPUs (AMD EPYC).", "r²SCAN relaxation of the glass in our DFT code, 6 runs (98 atoms): 271 to 665 s each on 16 vCPUs (Intel Xeon).", "levels of the glass in our DFT code, once with HSE06 and twice with dielectric-dependent PBE0, 6 runs (98 atoms): 406 to 745 s each on 16 vCPUs (Intel Xeon).", "melt and quench of the insulator on the channel with PET-MAD, 10 runs (279 atoms): 541 to 3,741 s each on 16 vCPUs (AMD EPYC, Intel Xeon).", "r²SCAN relaxation of the stack in our DFT code, 10 runs (369 atoms): 505 to 1,598 s each on 16 vCPUs (Intel Xeon)."]}